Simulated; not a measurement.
{"film": "amorphous In–Ga–Zn oxide (In:Ga:Zn = 4:1:1)", "defect": "an oxygen vacancy", "series": "Oxygen vacancies in amorphous In–Ga–Zn oxide (In:Ga:Zn = 4:1:1), from site to site", "method": "Plane-wave PAW DFT in our DFT code, at the one k-point (¼, ¼, ¼) and at the film's own fixed lattice. r²SCAN found the structures, with the middle of a smooth cutoff at 330 eV in the searches and then at 540 eV. HSE06, DD-PBE0 and HISS are single points at those structures, at 510 eV. DD-PBE0 has 1/ε∞ = 0.257 of exact exchange, by the film's calculated ε∞, and HISS is a double range-separated hybrid. An even number of electrons was relaxed without spin, and then tested for a lower magnetic state in r²SCAN, but in the hybrids only at saddles with a narrow gap. \"HSE06, relaxed\" is no single point, but has each structure converged again in HSE06. At each charge DFT relaxed starting structures about the site, and for a full shell that stayed there a learned potential proposed more. The lowest form at the site was taken, which needn't be the lowest in the cell. Where hops were searched, it then settled, step by step, into any lower minimum that it reaches with its electrons kept, either over less than 0.2 eV or, if that minimum is no hop away, by a way no higher than its lowest hop. Values are for the settled form unless they say otherwise. A vacancy lies at that O site of the perfect film which is left over when all O are matched to those by the least movement, so it can move while trapped electrons stay on some of the same metals. An ionised one often settles at another site, and its main level then includes that move. Annealing, which wasn't done, would let an ionised one find lower sites and the glass close up further about it, and so raise its levels. A formation energy has the Fermi level at the conduction edge, counts O from ½O₂ and H from ½H₂ at rest, and has Kumagai and Oba's correction for a charge's images. A level (q/q′) is the Fermi level at which those charges tie. Levels are counted from the same method's conduction edge in the perfect cell, with its atoms at rest, so a negative one is in the gap and a positive one in the band. That edge is at Γ, from a 2×2×2 mesh. Electrons that spread over more than a quarter of the atoms are the band's, and give no value. Atoms' shares and charges, lengths and harmonic wavenumbers are r²SCAN's. A free energy adds the ideal gas and three modes for each atom that comes or goes, and no other change in the film's vibrations or edges. To see whether the glass itself had relaxed, each full shell's form was undone, with any missing O put back in the best of up to 25 holes. A form one hop away wasn't, and may include such a gain. It's the end of one of the lowest few hops, and others may end lower. In, Ga and Zn count as bonded to O within 2.65, 2.35 and 2.5 Å, and to H within 2.45, 2.2 and 2.25. A bond to O is broken or made if it passes that by 0.15 Å on both sides. Coordinates are in Å from the O, the vacant site, the H or the middle of two H.", "film's_making": "The film is modelled by 7 cubic, periodic and stoichiometric cells of 174 atoms, with no surface and no hydrogen of their own. A learned potential cooled each from a melt, at 10 K/ps from 1,900 to 700 K, at no pressure. 1 more of this film's cells was dropped for beginning to crystallise. r²SCAN relaxed the cells to zero pressure, though a cube keeps a shear stress of about 1 GPa, and aged them: it put a vacancy (neutral, and +2) or a proton at each O, or a hydride beside each metal atom, relaxed, undid that and relaxed again, and kept any form that was over 0.04 eV lower with no O–O or metal–metal bond. A wider search can still find lower ones. A sputtered or ALD film isn't made so, and its structure may differ.", "known_errors": "At 34 sites r²SCAN's search was repeated with twice the effort and another seed. Of their 60 forms, 49 kept their energy within 0.05 eV. Seven came out lower, by up to 0.4 eV (about 30% of r²SCAN's gap), and four higher, by up to 0.75. Forms in five compositions were relaxed again in cells eight times as large, in r²SCAN at the lower cutoff and with no new search. Some bare vacancies then gave their electrons to the band, and fell by 0.4 to 1.5 eV (30% of r²SCAN's gap or more), so the small cell can hold forms that a film wouldn't. They were all three neutral ones whose filled level lay within 0.3 eV of the conduction edge, three of 13 from there to 0.7, and seven of nine at +1 within 0.6, but none of 13 deeper forms. With electrons kept at the defect, 39 levels moved by 0.05 eV (root mean square; 4% of that gap), and 81 formation energies by 0.06, but 20 others, in which more than five atoms move over 0.5 Å, by 0.18 (15%). At the same structures, 16 r²SCAN levels differed in VASP by 0.04 eV, and 40 formation energies by 0.07 (root mean squares; 3 and 5% of the gap). From each method's conduction edge, 29 levels lay on average 0.57 eV higher in r²SCAN than in the RPA with G₀W₀'s edge, and 0.40 higher in HSE06 (19 and 14% of G₀W₀'s gap). DD-PBE0's and HISS's differed from the RPA's by 2 and 5% of it (root mean squares), though their gaps are 17% wider. Where the ionised vacancy barely stays at its site, how far it settles depends on the search. ", "lab_check": "We found no measured thermodynamic level or formation energy of this defect in an amorphous film, so those and their trends with composition are unchecked. In crystalline ZnO, each method makes the vacancy deep, with no stable +1 charge, as is observed. Its filled level's depth there was 32% (1.0 eV) less than its absorption peak's energy in HSE06, which misses our bar of 0.8 eV, and 9 to 11% less in DD-PBE0 and HISS. With no bar set, 53 neutral vacancies' filled levels in amorphous InGaZnO₄ were compared with the mean optical depths of states in two sorts of transistor, which were put down to vacancies only by comparison with DFT. On average HSE06's were 17 and 31% too shallow, DD-PBE0's 36 and 13% too deep, and HISS's within 15%. HSE06's gap of amorphous InGaZnO₄ is 21% under measured ones, and DD-PBE0's and HISS's are 8 to 9% over.", "cell": {"atoms": "In48 Ga12 Zn12 O102", "side_Å": 13.05, "film's_density_g/cm³": 6.37}, "site": "cell 4, site 168 (In2GaZn), an O that was chosen at random, apart from its cell's others, but its defect then led to a lower form of the cell, in which it needn't be a typical one", "that_O_in_the_perfect_film": {"its_metals_(and_how_many_O_each_has)": "Ga at 2.01 Å (5 O), Zn at 2.05 Å (5 O), In at 2.12 Å (5 O), In at 2.24 Å (5 O)", "Bader_charge_e": -1.31, "electron's_potential_energy_over_the_mean_at_O_eV": -0.19, "atoms_within_3.5_Å_xyz": "O 0.00 0.00 0.00; Ga 1.57 -1.25 -0.01; Zn -0.53 -0.29 -1.96; In 0.15 1.95 0.82; In -1.27 -1.72 0.65; O 0.67 -2.03 1.47; O 1.43 -1.43 -1.90; O -1.40 2.44 -0.57; O -1.24 -2.12 -1.51; O 2.92 0.07 0.15; O -3.06 -0.78 0.04; O -0.06 1.20 -3.04; O 1.29 1.69 2.59; O 1.50 2.98 -0.57; In -3.13 1.33 -0.81"}, "cell's_gap_eV": {"r²SCAN": 1.24, "HSE06": 2.25, "DD-PBE0": 3.01, "HISS": 3.18, "HSE06, relaxed": 2.32}, "calculated_static_permittivity_in_the_correction": 14.0, "charges": [{"charge": "+2", "starting_structures": "21, of which 21 went to another place or bonding", "has_settled_at_another_O_site": {"its_metals_(and_how_many_O_each_has)": "Zn at 2.02 Å (5 O), In at 2.15 Å (6 O), In at 2.17 Å (6 O), In at 2.20 Å (5 O)", "Bader_charge_e": -1.3, "electron's_potential_energy_over_the_mean_at_O_eV": 0.32}, "from_the_chosen_site_Å": 2.88, "film's_change": {"furthest_move": "O by 2.80 Å", "move_over_0.5_Å": "2 O and 2 In", "bonds_broken": "3 In–O", "bonds_made": "3 In–O and 1 Ga–O"}, "atoms_within_3.5_Å_xyz": "Zn 0.80 1.88 -0.44; In 1.56 -0.94 -1.62; O -1.15 2.03 -0.97; O 2.45 0.66 -0.39; O -1.81 1.25 1.45; In -2.54 0.42 -0.71; O 1.82 -2.08 0.10; In -0.17 0.68 2.69; O 1.12 2.06 1.53; O -2.32 -1.67 0.10; O 0.55 0.74 -2.72; O -0.89 -1.25 2.79; Ga 2.73 0.84 1.53; O 0.08 -2.02 -2.66; In -1.21 -2.84 1.54", "formation_energy_eV": {"r²SCAN": 1.98, "HSE06": 2.09, "DD-PBE0": 2.77, "HISS": 3.21, "HSE06, relaxed": 2.2}, "of_which_the_images'_correction_in_r²SCAN_eV": 0.34, "a_lower_form_one_hop_away": {"hop": "the vacancy moves", "barrier_in_r²SCAN_eV": 0.35, "formation_energy_eV": {"r²SCAN": 1.28, "HSE06": 1.45, "DD-PBE0": 2.13, "HISS": 2.55, "HSE06, relaxed": 1.54}}}, {"charge": "+1", "starting_structures": "2, of which 2 gave electrons to the conduction band", "no_form": "r²SCAN found none here, and the hybrids weren't tried."}, {"charge": "0", "starting_structures": "35, of which 20 gave electrons to the conduction band", "trapped_electrons": {"of_the_highest_filled_level": "Ga with 3 O has 18% (and gains 0.65 e), In with 4 O has 14% (and gains 0.48 e)", "closest_of_those_metals": "Ga–In at 2.77 Å, against 3.60 in the perfect film"}, "film's_change": {"furthest_move": "Ga by 0.81 Å", "move_over_0.5_Å": "1 Ga", "bonds_broken": "2 In–O and 1 Ga–O", "bonds_made": "1 In–O"}, "atoms_within_3.5_Å_xyz": "Ga 1.20 -0.54 -0.15; In 0.21 1.86 0.80; O 0.54 -1.59 1.27; In -1.33 -1.91 0.49; Zn -0.66 -0.39 -2.40; O 1.34 -1.34 -1.87; O -1.38 2.39 -0.57; O 2.93 0.11 0.15; O -1.27 -2.11 -1.63; O 0.15 1.21 -2.90; O -3.04 -0.83 -0.02; O 1.28 1.61 2.71; O 1.55 3.04 -0.55", "trapped_electrons'_Kohn–Sham_level_eV": {"r²SCAN": -0.42, "HSE06": -0.95, "DD-PBE0": -1.64, "HISS": -1.46, "HSE06, relaxed": -1.0}, "formation_energy_eV": {"r²SCAN": 3.97, "HSE06": 3.78, "DD-PBE0": 3.81, "HISS": 4.21, "HSE06, relaxed": 3.77}}], "level_(+2/0)_from_the_conduction_edge_eV": {"r²SCAN": 1.0, "HSE06": 0.84, "DD-PBE0": 0.52, "HISS": 0.5, "HSE06, relaxed": 0.79}, "that_level_with_the_lower_forms_one_hop_away_eV": {"r²SCAN": 1.35, "HSE06": 1.16, "DD-PBE0": 0.84, "HISS": 0.83, "HSE06, relaxed": 1.12}, "stable_charge_at_the_conduction_edge,_before_any_hop": {"r²SCAN": "+2", "HSE06": "+2", "DD-PBE0": "+2", "HISS": "+2", "HSE06, relaxed": "+2"}, "those_methods_agree_on_it": true, "notes": ["Adding this defect and undoing it lowered the cell by 0.16 eV in r²SCAN, so the search began again from the lower cell, in which the chosen O may have moved, and all values are counted from that.", "At charge +2, the film doesn't go back once the defect is undone, but in r²SCAN stays 0.05 eV over where it began.", "At charge 0, r²SCAN's search found a way under 0.2 eV high on which it gives electrons to the conduction band."], "note_on_the_runs": "A run of rough relaxations has up to four, with the time of all and the steps of the longest.", "run_times": ["rough r²SCAN relaxations of a search, in our DFT code, 65 runs (173 to 174 atoms): 46 to 787 s each on 8 vCPUs (AMD EPYC).", "relaxations with a learned potential, and not DFT, 3 runs (173 atoms): 7 to 10 s each on one shared H100.", "r²SCAN relaxation and single point, in our DFT code, 4 runs (173 to 174 atoms): 220 to 356 s each on 8 vCPUs (AMD EPYC).", "single points in HSE06, DD-PBE0, HISS, with the search for lower states, in our DFT code, 3 runs (173 to 174 atoms): 39 to 54 s each on one H200.", "HSE06 relaxation and single point, in our DFT code, 3 runs (173 to 174 atoms): 19 to 23 s each on one H200.", "the molecule O₂ in each method, in our DFT code (2 atoms): 58 s on one H200.", "r²SCAN force constants by finite differences, in our DFT code (174 atoms): 268 s on 8 vCPUs (AMD EPYC).", "single points in r²SCAN, HSE06, DD-PBE0, HISS, with the search for lower states, in our DFT code (174 atoms): 134 s on one H200.", "single points in HSE06, with the search for lower states, in our DFT code (174 atoms): 49 s on one H200.", "r²SCAN relaxation and single point, in our DFT code (174 atoms): 15 s on one H200."]}